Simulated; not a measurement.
{"formula": "NiP4O11", "space_group": "P-1", "property": "magnetic ordering temperature, exchange couplings and magnons", "method": {"name": "r²SCAN+U (U = 2.4 eV on Ni) fit to collinear orders' energies, with a classical Monte Carlo", "program": "The DFT code and UppASD 6.0.2", "known_error": "On oxides and fluorides with a U it was mostly too low, and came within a quarter of the measured ordering temperature for 7 of 9 in our first test but only 1 of 11 in a second, where it gave 0.1 to 2 times the measured one, and it was far too high for a ferromagnetic iodide."}, "notes": ["These values belong to the calculated collinear order, which may well not be the real one, and another order would have others.", "The couplings are from the energies of collinear orders, with the relaxed crystal held. 28 runs were made, in cells of up to 128 atoms. The k-meshes have 8 to 18 points.", "The Curie–Weiss temperature is much rougher than an ordering temperature, and can have the wrong sign where couplings compete.", "A coupling's neighbours are the number of such pairs that an atom of its first site has, on average.", "With the same couplings, quantum spins S would have mean-field and Curie–Weiss temperatures (S + 1)/S times as large as these classical ones.", "With a U the couplings and magnons may still be too strong. Classical spins order too low, which can hide that in the temperature.", "An element's sites are numbered as they come in the structure.", "The remaining notes are on the crystal's structure and ground state.", "A real form can lie above another if it is made at high pressure or temperature. DFT can also misrank two forms, as r²SCAN puts rutile above anatase, and hcp Co above bcc.", "In our tests on oxides of divalent Mn or Ni, the gap in r²SCAN with a U was mostly too narrow, by up to 1.8 eV.", "r²SCAN+U can choose the wrong magnetic order, or give one to a crystal that really has none."], "caution": "The crystal's structure or ground state is in some doubt; see the notes after the results.", "structure": {"cell": {"a": 9.082, "b": 9.118, "c": 10.604, "alpha": 108.9, "beta": 108.04, "gamma": 91.09}, "sites": [["Ni", "2i", 0.2296, 0.2716, 0.0037], ["Ni", "2i", 0.256, 0.7823, 0.5182], ["P", "2i", 0.0902, 0.9011, 0.257], ["P", "2i", 0.0919, 0.2272, 0.4136], ["P", "2i", 0.0915, 0.4502, 0.2548], ["P", "2i", 0.2399, 0.5725, 0.8892], ["P", "2i", 0.2618, 0.917, 0.0553], ["P", "2i", 0.4139, 0.1088, 0.786], ["P", "2i", 0.435, 0.2498, 0.573], ["P", "2i", 0.442, 0.5915, 0.7268], ["O", "2i", 0.031, 0.7597, 0.5238], ["O", "2i", 0.0607, 0.2008, 0.8103], ["O", "2i", 0.0685, 0.0839, 0.2754], ["O", "2i", 0.0817, 0.3352, 0.1159], ["O", "2i", 0.0878, 0.5203, 0.7557], ["O", "2i", 0.1316, 0.3692, 0.3745], ["O", "2i", 0.1779, 0.8617, 0.1416], ["O", "2i", 0.1953, 0.6, 0.3236], ["O", "2i", 0.1955, 0.0353, 0.9974], ["O", "2i", 0.2023, 0.9099, 0.3945], ["O", "2i", 0.2451, 0.5102, 0.0012], ["O", "2i", 0.2509, 0.2237, 0.5286], ["O", "2i", 0.2617, 0.7584, 0.9354], ["O", "2i", 0.2898, 0.9808, 0.6873], ["O", "2i", 0.313, 0.6476, 0.6381], ["O", "2i", 0.3723, 0.5245, 0.8248], ["O", "2i", 0.3907, 0.2337, 0.9053], ["O", "2i", 0.4059, 0.312, 0.1877], ["O", "2i", 0.436, 0.9707, 0.1513], ["O", "2i", 0.479, 0.4301, 0.6293], ["O", "2i", 0.4886, 0.1955, 0.7029], ["O", "2i", 0.4976, 0.8236, 0.5375]], "relaxed_in": "r²SCAN+U (U = 2.4 eV on Ni)", "starting_structure": "a measured one from the Crystallography Open Database"}, "values": {"curie_temperature_K": null, "mean_field_temperature_K": null, "curie_weiss_temperature_K": 1.7, "model_keeps_the_order": null, "magnon_bandwidth_meV": null, "mean_spins_with_what_they_induce_μB": {"Ni1": 2.0, "Ni2": 2.0}, "chief_couplings": [{"pair": "Ni1–Ni2", "distance_Å": 5.69, "neighbours": 1, "J_meV": 0.11}, {"pair": "Ni1–Ni2", "distance_Å": 5.78, "neighbours": 1, "J_meV": 0.12}, {"pair": "Ni1–Ni2", "distance_Å": 5.85, "neighbours": 1, "J_meV": 0.1}, {"pair": "Ni1–Ni2", "distance_Å": 5.9, "neighbours": 1, "J_meV": 0.12}, {"pair": "Ni2–Ni2", "distance_Å": 6.7, "neighbours": 1, "J_meV": -0.03}]}, "ground_state": {"method": "r²SCAN+U", "program": "dft", "energy_above_hull_meV_per_atom": 6, "magnetic_order": "ferromagnetic", "kind_of_order_is_decided_in_this_method": false}, "notes_on_the_results": {"notes": ["They are fitted to E = −Σ J e·e over pairs of unit vectors, so a positive J favours parallel spins. There are 16 couplings, out to 8.2 Å, which take in those of longer bonds. Of the couplings, 11 are too small to tell from none, and taken as none. The fit misses the energies by 0.02 meV per spin, where those energies span 0.50 meV per spin.", "All of one atom's couplings add up to: Ni1 +0.46, Ni2 +0.43 meV.", "Cooled in UppASD, the model ends in another collinear order, 0.02 meV per spin below this order. That gain is 6.8% of the cooled state's energy. In that state the Ni2–Ni2 pairs at 6.70 Å that are parallel in this order have a mean cosine of −1.00. The gain is under twice what the fit misses its own energies by, so it doesn't show which state is really lower.", "In a classical Monte Carlo (UppASD) the cooled state orders at 1.1 K, against 1.8 K in mean field. Since that state isn't the collinear order that was calculated, neither of its temperatures is given as a value.", "The remaining notes are on the crystal's structure and ground state.", "The crystal lies 6 meV per atom above another structure of this formula, a measured one (COD 2003539) in space group P2_1/c.", "The magnetic order is undecided, since the lowest states are too close to rank with confidence."]}, "run_times": {"this_property": ["r²SCAN+U single point, 28 runs (spin-polarised): from 26 s (64 atoms, 18 k-points) to 73 s (128 atoms, 8 k-points) on 16 vCPUs (AMD EPYC), summing to 24 min.", "UppASD, classical Heisenberg Monte Carlo temperature scan with the model's ground state (4 spins and 9 couplings per cell, supercells of some thousands of spins): 30 s on 16 vCPUs (AMD EPYC).", "Together these used 6.5 vCPU-hours."]}}